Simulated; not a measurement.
{"formula": "AgCuO2", "space_group": "P6_3/mmc", "property": "magnetic ground state among collinear orders", "method": {"name": "r²SCAN", "program": "dft", "known_error": "On insulators without a U in our tests, it told rightly whether a magnet has a net moment or is an antiferromagnet in 124 of 135, missed measured ordered moments by 0.4 μB on average, and gave an order to 9 of 22 that really have none. Its competing phases and elements may have used any of our builds. Put on one zero, their energies agreed within 0.13 meV per atom in nine of ten, but about one magnetic run in fifty ended in another state."}, "notes": ["The moments are spins alone, and a site's is that within a sphere whose radius is about 0.4 of its atom's shortest bond."], "caution": "Some of these results are doubtful; see the notes after them.", "structure": {"cell": {"a": 2.962, "c": 12.311}, "sites": [["Ag", "2c", "1/3", "2/3", 0.25], ["Cu", "2a", 0, 0, 0], ["O", "4f", "1/3", "2/3", 0.0821]], "relaxed_in": "r²SCAN", "starting_structure": "a calculated one from the Alexandria database"}, "values": {"magnetic_order": "antiferromagnetic", "kind_of_order_is_decided_in_this_method": true, "net_moment_μB_per_formula_unit": 0.0, "site_moments_μB": {"Cu": [0.98, -0.98], "O": [0.44, -0.44]}, "list_of_orders": [{"order": "the ground state's order (spins opposed in none of the Cu–Cu pairs at 2.96 Å and all at 6.16 Å)", "energy_meV_per_magnetic_atom": -9.2}, {"order": "spins opposed in 1/3 of the Cu–Cu pairs at 2.96 Å and all at 6.16 Å", "energy_meV_per_magnetic_atom": -7.8}, {"order": "spins opposed in 1/3 of the Cu–Cu pairs at 2.96 Å and half at 6.16 Å", "energy_meV_per_magnetic_atom": -6.2}, {"order": "spins opposed in none of the Cu–Cu pairs at 2.96 Å and half at 6.16 Å", "energy_meV_per_magnetic_atom": -3.2}, {"order": "parallel spins", "energy_meV_per_magnetic_atom": 0}]}, "ground_state": {"method": "r²SCAN", "program": "dft", "energy_above_hull_meV_per_atom": 0}, "notes_on_the_results": {"notes": ["By their coarse meshes of k-points, the list's energies can be several meV off.", "Spins are parallel out to 5.92 Å, and opposed in all of the Cu–Cu pairs at 6.16 Å and in all at 6.83 Å. The spins form alternating (001) layers, 6.2 Å apart.", "This is the lowest state found from 11 collinear starts. The list's distances and energies, per Cu, are from rougher runs with fewer k-points, on the structure relaxed from parallel spins. With the full k-points, and relaxed only where that promised a gain, this state lies 9.4 meV per Cu below parallel spins. Relaxing this order promised next to no gain, so its structure is the one to which the parallel start relaxed. The list leaves out further states, from +31 up.", "By our own fit to the orders' energies, the couplings compete. So a non-collinear order, which this search leaves out, is likely to be lower.", "Without a U, the gap in r²SCAN of a compound with moments on an open d shell can be several times too narrow."]}}